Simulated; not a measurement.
{"formula": "Ca2PtCuN", "space_group": "P4/mmm", "property": "plasma frequency and Fermi velocity", "method": {"name": "r²SCAN", "program": "The DFT code and BoltzTraP2 26.3.1", "known_error": "In our tests on 28 metals, its plasma frequencies missed the measured ones by 13% in the median and were mostly too high, most of all in the magnets Fe and FeSn, at 1.7 and 2.6 times the measured."}, "notes": ["BoltzTraP2 interpolated the bands from 532 irreducible k-points. The sums over the Fermi surface are at 300 K, without spin–orbit coupling. The plasma frequency is Drude's, unscreened. All electrons are taken to have one mean free path λ, which isn't calculated. Correlations that make electrons heavier are left out."], "caution": "Some of these results are doubtful; see the notes after them.", "values": {"plasma_frequency_eV": 0.76, "rms_fermi_velocity_1e5_m_per_s": 2.18, "resistivity_times_mean_free_path_1e-16_ohm_m2": 212, "lowest_plasma_frequency_eV": 0.58, "highest_plasma_frequency_eV": 1.03, "resistivity_times_mean_free_path_along_best_axis_1e-16_ohm_m2": 124, "resistivity_times_mean_free_path_along_worst_axis_1e-16_ohm_m2": 326}, "structure": {"cell": {"a": 4.897, "c": 3.675}, "sites": [["Ca", "2e", 0, 0.5, 0.5], ["Pt", "1a", 0, 0, 0], ["Cu", "1c", 0.5, 0.5, 0], ["N", "1d", 0.5, 0.5, 0.5]], "relaxed_in": "r²SCAN", "starting_structure": "a calculated one from the Alexandria database"}, "ground_state": {"method": "r²SCAN", "program": "dft", "energy_above_hull_meV_per_atom": 89, "magnetic_order": "none"}, "notes_on_the_results": {"notes": ["The plasma frequency is 0.58 eV in the ab plane and 1.03 along c, with a root mean square of 0.76. On their own k-mesh, these sums have 0.082 states per eV and atom at the Fermi level.", "The resistivity times λ is 326 × 10⁻¹⁶ Ω m² in the ab plane and 124 along c, with a harmonic mean of 212.", "In this method it has few carriers, whose number rests on a slight overlap of the bands, so these figures are only rough.", "The remaining notes are on the crystal's structure and ground state.", "The ground state's bands, in r²SCAN, touch or overlap only slightly, and that functional can close a real gap.", "Spin–orbit coupling takes the ground state's density of states at the Fermi level from 0.10 to 0.12 per eV per atom."]}, "run_times": {"this_property": ["r²SCAN single point with band energies, 4 runs (5 atoms, 504 k-points): from 8 s (bands at 90 k-points) to 20 s (bands at 320 k-points) on 4 vCPUs, summing to 51 s.", "r²SCAN single point with band energies (5 atoms, 504 k-points, bands at 532 k-points): 6 s on 16 vCPUs (AMD EPYC).", "BoltzTraP2, band interpolation and Boltzmann transport, 3 runs (5 atoms): from 4 s (5 bands, 90 irreducible k-points) to 7 s (5 bands, 532 irreducible k-points) on 4 vCPUs (Intel Xeon), summing to 16 s.", "Together these used 6.1 vCPU-minutes."]}}